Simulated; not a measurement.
{"formula": "CaTiSiO5", "space_group": "C2/c", "property": "the elastic constants, and the bulk, shear and Young's moduli", "method": {"name": "small strains, starting from the crystal as relaxed in vdW-DF-cx", "program": "VASP 6.6.1", "run_in": "vdW-DF-cx", "as_run": ["VASP strained the relaxed crystal, in vdW-DF-cx."], "by_quantity": ["bulk modulus: vdW-DF-cx, Hill's mean"], "in_general": "The cell is strained slightly along each independent direction, its atoms are relaxed, and the elastic constants are read from the stresses, in the ground state's own method and magnetic order. The moduli are Hill's means for a dense polycrystal at 0 K. They say how a perfect crystal gives at first, and nothing of when it yields or breaks. Our DFT code, VASP or ABINIT gives the forces and stresses, and our own scripts fit the constants to them. Outside our DFT code they also relax the atoms, and they correct VASP's stress for its cutoff."}, "notes": ["VASP strained the relaxed crystal, in vdW-DF-cx."], "structure": {"cell": {"a": 6.552, "b": 8.705, "c": 7.027, "beta": 113.66}, "sites": [["Ca", "4e", 0, 0.3303, 0.25], ["Ti", "4a", 0, 0, 0], ["Si", "4e", 0, 0.6815, 0.25], ["O", "4e", 0, 0.0711, 0.25], ["O", "8f", 0.1044, 0.2118, 0.617], ["O", "8f", 0.1849, 0.4353, 0.9139]], "relaxed_in": "vdW-DF-cx", "starting_structure": "a calculated one from the Materials Project"}, "values": {"bulk_modulus_in_GPa": 129, "shear_modulus_in_GPa": 68, "Young's_modulus_in_GPa": 174}, "notes_on_the_results": {"notes": ["Elastic constants in GPa (atoms relaxed under strains of about 1%, x along a and y in the plane of a and b): C₁₁ = 203, C₁₂ = 77.1, C₁₃ = 61.2, C₂₂ = 312, C₂₃ = 85.7, C₃₃ = 241, C₄₄ = 48.3, C₅₅ = 101, C₆₆ = 63.2, C₁₅ = 46.8, C₂₅ = 7.9, C₃₅ = −16.6, C₄₆ = 27.9.", "A polycrystal, by Hill's mean: bulk modulus 129 GPa, shear modulus 68.0 GPa, Young's modulus 174 GPa, Poisson's ratio 0.28."]}, "run_times": {"this_calculation": ["The learned potential PET-OMat, finite-difference Hessian to precondition DFT's relaxation, 9 runs (16 atoms): 12 to 14 s each on 4 vCPUs (AMD EPYC), summing to 2.0 min.", "VASP, vdW-DF-cx relaxation in a fixed cell for the elastic constants, 9 runs (16 atoms, 96 k-points): from 1.9 min (2 steps) to 7.6 min (3 steps) on 32 vCPUs, summing to 34 min.", "Together these used 18 vCPU-hours."]}}